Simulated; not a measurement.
{"formula": "Li2SnBr6", "space_group": "R-3", "property": "Mössbauer parameters", "of": {"nucleus": "119Sn"}, "method": {"name": "r²SCAN+rVV10", "program": "dft", "known_error": "In our tests its isomer shifts missed 27 measured ones by 0.12 mm/s on average, and its splittings were typically a quarter off, and too large for tin(II)."}, "notes": ["The parameters are for atoms at rest. Velocities are for the γ ray of 23.87 keV. The splitting has the sign of eQVzz, for the excited level's tabulated quadrupole moment Q of −132 mb (Stone, IAEA, INDC(NDS)-0833, 2021).", "The isomer shift is against CaSnO₃ or SnO₂, from the density at the nucleus by a straight line that is fitted to the measured shifts of 27 sites. How well it ranks similar crystals hasn't been tested.", "Spin–orbit coupling is left out, which can move the gradients at and beside Sn. In our tests it moved some heavy elements' by next to nothing, and Bi's in Bi₂Se₃ by over half.", "The remaining notes are on the crystal's structure and ground state.", "The gap of a halide in r²SCAN+rVV10 is typically 25 to 35% too narrow, by our tests.", "With spin–orbit coupling a gap in r²SCAN+rVV10 is usually too narrow, so it needn't be nearer the real one than the gap without."], "values": {"sites": {"Sn": {"isomer_shift_mm_per_s": 1.05, "quadrupole_splitting_mm_per_s": -0.02, "Vzz_1e21_V_per_m2": 0.21, "asymmetry": 0, "Vzz_axis": "along c"}}}, "structure": {"cell": {"a": 6.655, "c": 18.69}, "sites": [["Li", "6c", 0, 0, 0.3324], ["Sn", "3a", 0, 0, 0], ["Br", "18f", 0.0031, 0.3241, 0.0809]], "relaxed_in": "r²SCAN+rVV10", "starting_structure": "a calculated one, made by putting other elements into a structure from the Materials Project or the Crystallography Open Database and relaxing it with the learned potential PET-OMat"}, "ground_state": {"method": "r²SCAN+rVV10", "program": "dft", "energy_above_hull_meV_per_atom": 0, "magnetic_order": "none"}, "notes_on_the_results": {"notes": ["By Löwdin's projections, Sn's valence shell holds 1.17 s and 1.91 p electrons, of which the p orbital along the axis of Vzz holds 0.62 electrons, and the two across it 0.64 each on average. These counts move charge from anions to cations, so they compare only between sites with like neighbours, and to about 0.03 electron. In our tests an imbalance of under 0.2 electron followed the gradient poorly. In a few test crystals an s electron was worth about +3.6 mm/s of shift, and a p electron −0.4."]}, "run_times": {"this_property": ["r²SCAN+rVV10 single point with electric field gradients (9 atoms, 196 k-points): 15 s on 4 vCPUs (Intel Xeon).", "r²SCAN+rVV10 single point (9 atoms, 196 k-points): 23 s on 4 vCPUs (Intel Xeon).", "Together these used 2.5 vCPU-minutes."]}}